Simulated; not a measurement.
{"step": "NiI2* → NiI* + I*", "face": "NiSi(010)", "about": "Part of a network of reactions for the thermal atomic layer deposition of NiSi on itself. The slab was cut from the crystal at rev-vdW-DF2's lattice (a = 5.156, b = 3.364, c = 5.600 Å), and is 6.7 Å thick, with its lowest 40% of atoms held and Ni and Si outermost. In rev-vdW-DF2 its surface energy is 16% above that of the lowest face that was tried, (111), at chemical potentials midway between those of the film's equilibria with its two neighbouring solids. In rev-vdW-DF2's tests of this slab with Cl, CO and an adatom, a finer k-mesh than the energies' moved an energy of adsorption by up to 0.01 eV (0.9%), a wider cell (where the site was the same) by 0.05 eV (3.9%), and more held layers by 0.03 eV (2.3%), where the percentages are of those energies' mean size. Large adsorbates in the wide cell also shift the top atoms sideways, by up to 0.5 Å, which those tests don't cover. ", "method": "Plane-wave PAW DFT in our DFT code. rev-vdW-DF2 made the structures and vibrations, from starts that learned potentials proposed, and r²SCAN+rVV10, optB88-vdW and RPBE are single points on those structures. optB88-vdW is close kin to rev-vdW-DF2, so their agreement shows little, and RPBE has no dispersion, so it binds large fragments too weakly. A star marks what is adsorbed. Each fragment is alone in its cell on a clean face, where a film that grows is crowded and rough. Energies are electronic, with no zero-point energy unless they say so. The slab is Ni40Si40, with its lowest 32 atoms held, in a cell of 1.16 nm² by 22.5 Å, with a dipole correction. Its k-mesh is 2×2 shifted for structures and 3×3 shifted for energies, which are extrapolated from a Gaussian smearing of 0.2 eV. Each energy had a search for lower electronic states. rev-vdW-DF2's also tested for a magnet, and the other methods have spin only where it found one. Wavenumbers are with the slab held still, so by the reduced mass the stretch of a bond to one of its atoms is too low, by up to about half where that atom is much the lighter. Reactants and products are each at their lowest found, and apart, from runs that aren't among those timed here. Atoms count as bonded within 1.22 times the sum of their covalent radii plus 0.1 Å, and hollows of different stacking aren't told apart.", "search": "The learned potential PET-MAD began 18 scans and 40 guesses with the bonds half made, and refined the lowest, which it also tried at 24 other places. Another learned potential climbed from 32 copies of the lowest tops. DFT tried 3 of the lowest paths, and a lower one may exist. Moves between sites and conformers are taken to be faster than the step. One calculator jumped between all these structures, which is the likely cause of any warning on its trajectory's energy.", "known_errors": ["Against 15 barriers of small molecules on Ru, Rh, Ir and NiAl, derived from measurements (three are those of functionals that match molecular beams, one of them RPBE), the mean absolute error was 0.41 eV (46% of the mean size) in rev-vdW-DF2, 0.50 (55%) in r²SCAN+rVV10, 0.35 (39%) in optB88-vdW and 0.16 (18%) in RPBE. On average rev-vdW-DF2 put the 7 from the gas 0.56 eV (77%) too low, the 5 splittings on the surface 0.29 eV (31%) too low and the 3 recombinations 0.28 eV (22%) too high. In rev-vdW-DF2, 29 differences between them of over 0.2 eV (0.87 on average) were 58% off, and 86% had the right sign. So rev-vdW-DF2 missed our pass mark (0.2 eV and 25%, with differences under 50% off and 85% right in sign). RPBE met it. Trends between faces are barely tested. No measured case had a halogen, a precursor or a large ligand, or was on Mo or a silicide.", "In all 26 whole reactions that were checked against tabulated enthalpies (of metal halides, carbonyls and RuO₄), all four methods put the way from the gaseous precursor to the film too far uphill, by a mean 1.6 to 1.9 eV a molecule (47% to 57% of the mean size). Their spread doesn't show this error, and how it's shared among the steps is unknown.", "A random 162 steps were searched again on PET-MAD alone, about three times as hard and from another seed. In rev-vdW-DF2 its top was over 0.1 eV lower (about 14% of a typical barrier) in 24, and that much higher in 11. Only 10 of the lower ones were converged saddles that lead to the products, and those were at most 0.5 eV lower.", "As a test of the program alone, VASP made r²SCAN+rVV10 single points on the same structures for 1099 steps of smaller fragments without spin. Its barriers differed from our DFT code's by a mean 0.004 eV (0.6% of their mean size), and by at most 0.03."], "outcome": "The top is a saddle that was converged on DFT's forces, with a negative curvature along its mode. DFT relaxations from its two sides gave the structures before and after it. Those could stop at 0.05 eV/Å, so either may be a shelf and no true minimum.", "top_above_the_reactants_eV": {"rev-vdW-DF2": 0.18, "r²SCAN+rVV10": 0.08, "optB88-vdW": 0.23, "RPBE": 0.16, "range": "0.15 eV, 92% of their mean size (0.15 eV without RPBE)"}, "reaction_energy_eV": {"rev-vdW-DF2": -0.19, "r²SCAN+rVV10": -0.29, "optB88-vdW": -0.13, "RPBE": -0.22, "range": "0.16 eV, 77% of their mean size (0.16 eV without RPBE)", "signs": "agree"}, "rates": {"about": "By transition-state theory, at kT/h over the highest in free energy of the top and the two sides, with no tunnelling, diffusion or count of equivalent paths. Where two fragments meet, a constant is per site, and is to be multiplied by both coverages. The adsorbate's atoms vibrate harmonically on a rigid slab, with imaginary modes and those under 50 cm⁻¹ raised to that, which understates the entropy of what is loosely bound.", "°C": [200, 300, 400], "forward": {"rev-vdW-DF2_zero_point_change_to_the_top_eV": -0.01, "rev-vdW-DF2_prefactor_over_the_top_at_300_°C_per_s": "2.9e+12", "log10_rate_constant_per_s": {"rev-vdW-DF2": [10.6, 10.9, 11.2], "r²SCAN+rVV10": [11.7, 11.8, 11.9], "optB88-vdW": [10.1, 10.5, 10.8], "RPBE": [10.8, 11.1, 11.3], "range": [1.6, 1.3, 1.1], "range_without_RPBE": [1.6, 1.3, 1.1]}}, "backward": {"rev-vdW-DF2_zero_point_change_to_the_top_eV": -0.01, "rev-vdW-DF2_prefactor_over_the_top_at_300_°C_per_s": "2.4e+12", "log10_rate_constant_per_s": {"rev-vdW-DF2": [8.5, 9.2, 9.7], "r²SCAN+rVV10": [8.5, 9.2, 9.7], "optB88-vdW": [8.6, 9.3, 9.8], "RPBE": [8.4, 9.1, 9.6], "range": [0.2, 0.2, 0.2], "range_without_RPBE": [0.1, 0.1, 0.1]}}}, "in_rev-vdW-DF2": {"apart": {"NiI2*": "Ni to 1 Ni and 2 Si; I to 2 Ni; I to 1 Ni", "NiI*": "Ni to 4 Ni and 3 Si; I to 2 Ni", "I*": "I to 1 Ni and 2 Si"}, "along_the_path": {"before": {"eV_against_the_top_on_the_structures_mesh": -0.05, "parting_Ni1–I2_Å": 2.66, "bonded": "Ni to 2 Ni and 3 Si; I to 1 Ni and 1 Si (×2)"}, "top": {"eV_against_the_top_on_the_structures_mesh": 0.0, "parting_Ni1–I2_Å": 3.1, "bonded": "Ni to 3 Ni and 3 Si; I to 1 Si; I to 1 Ni and 2 Si"}, "after": {"eV_against_the_top_on_the_structures_mesh": -0.14, "parting_Ni1–I2_Å": 4.19, "bonded": "Ni to 4 Ni and 3 Si; I to 1 Ni and 2 Si (×2)"}}, "at_the_top": {"bonds_to_the_slab_Å": {"Ni1–Si(s)": [2.22, 2.23, 2.58], "Ni1–Ni(s)": [2.47, 2.76, 2.77], "I2–Si(s)": [2.58], "I3–Ni(s)": [2.75], "I3–Si(s)": [3.04, 3.1]}, "own_bonds_Å": {"Ni1–I3": 2.62}, "bader_charge_e": -0.76, "bader_charges_e": {"Ni1": -0.17, "I2": -0.38, "I3": -0.22}, "work_function_eV": {"clean": 5.01, "with_it": 4.89}, "d_band_centre_of_the_bonded_atoms_when_clean_eV": -2.02, "largest_move_of_a_slab_atom_Å": 0.27, "wavenumbers_cm-1": "24i 29 46 63 84 119 145 185 205", "structure_Å": "Ni1 0.00 0.00 0.69; I2 -0.22 -2.55 2.44; I3 -1.59 1.44 2.19; Si(s) 1.15 0.10 -1.62; Ni(s) -0.43 -1.53 -1.56; Ni(s) -1.05 1.04 -1.65; Si(s) 0.38 2.07 -0.04; Si(s) -1.98 -0.59 -0.12; Ni(s) 1.89 -1.40 -0.07; Si(s) 0.38 -3.11 0.00; Ni(s) -3.32 1.21 0.07"}}, "run_times": ["a search for a fragment's poses with the learned potential PET-MAD (83 atoms): 792 s on 16 vCPUs (Intel Xeon).", "a search for a step's saddles with the learned potential PET-MAD (83 atoms): 666 s on 16 vCPUs (AMD EPYC).", "rev-vdW-DF2 search for a saddle and its ends in our DFT code, with the learned potential PET-MAD choosing the steps, 2 runs (83 atoms): 559 to 1,740 s each on 16 vCPUs (Intel Xeon).", "rev-vdW-DF2 relaxation of a slab in our DFT code (80 atoms): 40 s on 16 vCPUs (Intel Xeon).", "rev-vdW-DF2 single point on a slab in our DFT code, with a search for lower electronic states, 3 runs (80 to 83 atoms): 25 to 337 s each on 16 vCPUs (AMD EPYC, Intel Xeon).", "r²SCAN+rVV10 single point on a slab in our DFT code, with a search for lower electronic states, 2 runs (80 to 83 atoms): 183 to 243 s each on 16 vCPUs (AMD EPYC, Intel Xeon).", "optB88-vdW single point on a slab in our DFT code, with a search for lower electronic states, 2 runs (80 to 83 atoms): 48 to 99 s each on 16 vCPUs (Intel Xeon).", "RPBE single point on a slab in our DFT code, with a search for lower electronic states, 2 runs (80 to 83 atoms): 28 to 86 s each on 16 vCPUs (AMD EPYC, Intel Xeon).", "searches for saddles and their ends with a learned potential, and not DFT (83 atoms): 17 s on one shared H100.", "rev-vdW-DF2 force constants of an adsorbate by finite differences in our DFT code (83 atoms): 248 s on 16 vCPUs (AMD EPYC)."]}